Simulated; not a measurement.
{"formula": "Ba3Ho2P4S16", "space_group": "Pbcn", "property": "the gap in a hybrid made for molecules, with unscreened exchange at long range", "method": {"name": "a long-range corrected hybrid, starting from the crystal as relaxed in r²SCAN", "program": "dft", "settings": {"hybrid": "LC-wPBE"}, "run_in": "LC-ωPBE", "as_run": ["The DFT code calculated the crystal as relaxed in r²SCAN, with no atom moved, in LC-ωPBE, which has no exact exchange at short range and 100% at long range, on PBE."], "in_general": "CAM-B3LYP (Yanai et al., 2004) and LC-ωPBE (Vydrov and Scuseria, 2006) lack a crystal's screening. Spin–orbit coupling and zero-point motion are left out. Allowing for those, in our tests CAM-B3LYP's gaps were 1 to 3 eV too wide in semiconductors and main-group oxides, and LC-ωPBE's 4 to 5, reaching 5 and 7 with partly filled d shells. CAM-B3LYP was within about 1 eV in alkali halides and alkaline-earth fluorides. The DFT code gives the levels and the moments. Our own scripts find the band edges, taking levels between the k-mesh's points from a like hybrid of shorter range.", "caveats": ["The 4f electrons of Ho are held in the core, so these bands lack their levels, some of which may really lie inside a gap.", "Our PAW files hold the 4f electrons of Ho in the core, as those of a trivalent ion, so its 4f moments and levels are left out unless a method treats that shell by name."]}, "notes": ["The DFT code calculated the crystal as relaxed in r²SCAN, with no atom moved, in LC-ωPBE, which has no exact exchange at short range and 100% at long range, on PBE.", "The 4f electrons of Ho are held in the core, so these bands lack their levels, some of which may really lie inside a gap."], "structure": {"cell": {"a": 19.261, "b": 10.336, "c": 12.676}, "sites": [["Ba", "4c", 0, 0.1171, 0.25], ["Ba", "8d", 0.227, 0.2104, 0.6085], ["Ho", "8d", 0.0732, 0.3721, 0.8874], ["P", "8d", 0.1023, 0.4952, 0.1399], ["P", "8d", 0.131, 0.0638, 0.9514], ["S", "8d", 0.0163, 0.388, 0.0988], ["S", "8d", 0.0321, 0.1209, 0.915], ["S", "8d", 0.0683, 0.3207, 0.6701], ["S", "8d", 0.1471, 0.0705, 0.1123], ["S", "8d", 0.15, 0.1142, 0.3939], ["S", "8d", 0.1515, 0.434, 0.2697], ["S", "8d", 0.1669, 0.4951, 0.514], ["S", "8d", 0.1912, 0.2097, 0.8857]], "relaxed_in": "r²SCAN", "starting_structure": "a measured one from the Crystallography Open Database"}, "values": {"band_gap_by_LC-ωPBE_in_eV": 8.52}, "notes_on_the_results": {"notes": ["Band gap (LC-ωPBE): 8.52 eV, indirect, from Γ to a point near k = (0.02, 0.27, 0.26). At their nearest, the two edges' k-points lie 0.21 Å⁻¹ apart. The least direct gap is 8.54 eV, at a point near k = (0, 0, 0.17). r²SCAN's own gap is 2.74 eV, and its least direct gap is 2.76 eV. Here k is in the reciprocal axes of the conventional cell."]}, "run_times": {"this_calculation": ["LC-ωPBE single point (100 atoms, 2 k-points): 20 min on 32 vCPUs (AMD EPYC).", "The DFT code, double-range-separated hybrid single point with band energies (100 atoms, 2 k-points, bands at 2 k-points): 81 min on 32 vCPUs (AMD EPYC).", "Together these used 54 vCPU-hours."]}}